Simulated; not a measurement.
{"material": "R-3m MoB₂(01-12) on Im-3m Nb(110)", "family": "joints between two conductors", "design": {"substrate": "Nb", "film": "MoB2", "fit": 1}, "method": "One abrupt interface between two stoichiometric slabs in vacuum, at 0 K, with the film strained to the substrate. Indices are on the axes of each space group's standard setting. Each crystal was relaxed beforehand in r²SCAN+rVV10 in VASP. The learned potential PET-MAD ranked its faces and endings, and with D3 chose the arrangement, and but for magnetic metals and some other magnets set the film's thinning and inner displacements and each slab's far face, which DFT holds as they are. r²SCAN+rVV10 in our DFT code (PAW, 480 eV, dipole correction) relaxed up to 6 Å on each side of the interface, and the same atoms of each slab alone, for up to three pairs of endings. The values are those of the pair with the highest work of separation less the cost of its two cuts, which is the potential's less what the bare slabs gain in DFT.", "check_against_measurements": {"summary": "The works were compared with published values for 30 pairs. The 6 pairs of solid elements, whose values rest on estimated surface energies, were 0.27 J/m² off (root mean square), but the 24 of a metal on a carbide, nitride or boride, mostly measured as liquid drops and then raised by 28% (the median by which the solid metals' calculated surface energies exceed their liquids' measured surface tensions), were 1.3 J/m² too high on average, and their differences hardly beat predicting none (1.15 against 1.26 J/m²). The work functions of 41 faces, nearly all of elements, were 0.31 eV off, and 0.11 eV too low on average. Works between other compounds, and the distance, are unchecked. About a fifth of the library was added after this comparison: most of its magnets, ordered alloys and semimetals, every crystal of over 24 atoms, and those with Pr, Nd or a noble gas.", "properties": {"work of separation": {"bar": "missed, with an error in a change of 1.18 J/m², against a bar of 0.45 and 1.44 for predicting no change", "least_change_taken_as_resolved": "1.45 J/m²"}, "contact potential": {"bar": "missed, with an error in a change of 0.41 eV, against a bar of 0.30 and 0.82 for predicting no change", "least_change_taken_as_resolved": "0.45 eV"}}}, "warnings": ["Nothing tests how far the two crystals would react in time, or whether this interface could be grown. Other faces, endings or oxygen contents can give very different values."], "substrate": {"formula": "Nb", "space_group": "Im-3m", "lattice_lengths_A": [3.294, 3.294, 3.294], "face": "(110)", "cells_in_the_ending": 1, "outer_planes_before_relaxing": "Nb, Nb at 2.3 Å", "bare_work_function_eV": 4.7}, "film": {"formula": "MoB2", "space_group": "R-3m", "lattice_lengths_A": [3.009, 3.009, 20.905], "face": "(01-12)", "cells_in_the_ending": 1, "outer_planes_before_relaxing": "Mo, B₂ at 0.5 Å, B₂ at 1.3 Å, Mo at 1.8 Å", "on_the_relaxed_bare_face": "each element's outermost atom lies at a depth of 0.0 Å for Mo and 0.2 Å for B", "note": "The lattice lengths are the unstrained crystal's, and the bare levels the strained film's.", "bare_work_function_eV": 4.29}, "fit": "4 cells of MoB₂(01-12) on 11 of Nb(110), with [01-1-1] along [3-3-1], in 84.4 Å² and 175 atoms; the film is strained by +0.8% and −3.1% in the plane and +0.7% along its normal", "values": {"work_of_separation_J_per_m2": 5.14, "shortest_distance_across_A": 2.29, "contact_potential_eV": -0.4}, "standard_errors": {}, "definitions": {"work_of_separation_J_per_m2": "The energy to part the interface into two relaxed slabs, with the film still strained.", "shortest_distance_across_A": "The shortest distance between an atom of the substrate and one of the film.", "contact_potential_eV": "The film's work function less the substrate's, on the bare faces that join."}, "search": ["the learned potential PET-MAD, with D3's dispersion, relaxed 32 placings, and has a work of separation of 5.27 J/m² for this one", "MoB₂ ends, before relaxing and in one cell of its face, in Mo, B₂ at 0.5 Å, B₂ at 1.3 Å, Mo at 1.8 Å"], "other_endings": [], "bonding": "shortest distance across 2.29 Å (B–Nb, the film's atom first); contacts within 1.17 times their covalent radii and 0.7 Å of both atoms' shortest: B–Nb 36.7 per nm² at 2.29–2.80 Å, Mo–Nb 15.4 per nm² at 2.54–3.04 Å", "structure": {"cell_A": [[-6.657, 2.69, 0.0], [-4.755, -10.759, 0.0], [0.0, 0.0, 35.84]], "symbols": "Nb Nb Nb Nb Nb Nb Nb Nb Nb Nb Nb Nb Nb Nb Nb Nb Nb Nb Nb Nb Nb Nb Nb Nb Nb Nb Nb Nb Nb Nb Nb Nb Nb Nb Nb Nb Nb Nb Nb Nb Nb Nb Nb Nb Nb Nb Nb Nb Nb Nb Nb Nb Nb Nb Nb Mo B B B B Mo Mo B B B B Mo Mo B B B B Mo Mo B B B B Mo Mo B B B B Mo Mo B B B B Mo Mo B B B B Mo Mo B B B B Mo Mo B B B B Mo Mo B B B B Mo Mo B B B B Mo Mo B B B B Mo Mo B B B B Mo Mo B B B B Mo Mo B B B B Mo Mo B B B B Mo Mo B B B B Mo Mo B B B B Mo Mo B B B B Mo Mo B B B B Mo", "substrate_atoms": 55, "positions_from_the_learned_potential_A": [[-8.56, -8.07, 6.66], [-7.61, -6.73, 8.88], [-8.56, -8.07, 11.23], [-7.63, -6.63, 13.77], [-9.26, -8.28, 15.52], [-9.51, -5.38, 6.66], [-8.56, -4.04, 8.88], [-9.51, -5.38, 11.23], [-8.72, -4.06, 13.44], [-3.72, -7.93, 15.92], [-5.71, -8.07, 6.66], [-4.76, -6.73, 8.88], [-5.71, -8.07, 11.23], [-4.85, -6.67, 13.77], [-6.69, -8.08, 16.59], [-6.66, -5.38, 6.66], [-5.71, -4.04, 8.88], [-6.66, -5.38, 11.23], [-5.52, -4.12, 13.67], [-5.68, -5.52, 16.55], [-7.61, -2.69, 6.66], [-6.66, -1.35, 8.88], [-7.61, -2.69, 11.23], [-6.66, -1.44, 13.36], [-7.28, -3.16, 15.49], [-3.81, -5.38, 6.66], [-2.86, -4.04, 8.88], [-3.8, -5.38, 11.23], [-2.77, -3.97, 13.59], [-3.05, -5.09, 16.14], [-4.76, -2.69, 6.66], [-3.81, -1.35, 8.88], [-4.75, -2.69, 11.23], [-3.73, -1.41, 13.66], [-4.48, -2.77, 16.45], [-5.71, -0.0, 6.66], [-4.76, 1.34, 8.88], [-5.71, 0.0, 11.23], [-4.73, 1.21, 13.36], [-5.86, -0.3, 15.5], [-1.9, -2.69, 6.66], [-0.95, -1.35, 8.88], [-1.9, -2.69, 11.23], [-0.95, -1.23, 13.6], [-1.75, -2.41, 16.1], [-2.86, -0.0, 6.66], [-6.66, -9.42, 8.88], [-2.85, 0.0, 11.23], [-6.71, -9.29, 13.75], [-3.19, -0.01, 16.44], [-0.0, -0.0, 6.66], [-10.46, -6.73, 8.88], [0.0, 0.0, 11.23], [-10.54, -6.69, 13.47], [-5.21, -10.45, 16.11], [-11.14, -7.96, 29.18], [-1.84, -0.61, 28.95], [-9.15, -8.77, 28.48], [-5.68, 0.93, 28.18], [-6.33, -9.89, 28.23], [-3.66, 0.12, 27.55], [-0.83, -1.04, 26.81], [-6.55, -9.82, 26.39], [-5.5, 0.85, 26.26], [-10.42, -8.26, 25.58], [-2.63, -0.3, 25.53], [-8.4, -9.07, 25.07], [-5.57, -10.23, 24.28], [-3.0, -0.16, 23.82], [-10.23, -8.33, 23.75], [-10.4, -6.69, 23.04], [-7.4, -9.47, 22.98], [-4.83, 0.59, 22.51], [-5.56, -8.65, 21.75], [-7.74, -9.35, 21.27], [-6.65, 1.31, 21.21], [-4.93, -10.48, 20.52], [-7.39, -7.91, 20.45], [-9.57, -8.6, 20.01], [-6.74, -9.75, 19.18], [-4.12, 0.3, 18.68], [-4.76, -10.53, 18.67], [-4.9, -8.87, 17.96], [-8.51, -9.0, 17.81], [-5.93, 1.07, 17.68], [-7.57, 0.11, 29.18], [-3.03, -3.3, 28.95], [-5.59, -0.7, 28.48], [-6.86, -1.76, 28.18], [-2.76, -1.82, 28.23], [-4.84, -2.57, 27.55], [-2.02, -3.73, 26.81], [-2.99, -1.75, 26.39], [-6.68, -1.84, 26.26], [-6.85, -0.19, 25.58], [-3.82, -2.99, 25.53], [-4.83, -1.0, 25.07], [-2.0, -2.16, 24.28], [-4.19, -2.85, 23.82], [-6.66, -0.27, 23.75], [-6.83, 1.38, 23.04], [-3.84, -1.41, 22.98], [-6.02, -2.1, 22.51], [-2.0, -0.58, 21.73], [-4.18, -1.28, 21.26], [-7.84, -1.38, 21.2], [-1.37, -2.41, 20.51], [-3.82, 0.16, 20.41], [-6.01, -0.53, 19.99], [-3.2, -1.68, 19.15], [-5.34, -2.39, 18.67], [-1.2, -2.48, 18.65], [-1.36, -0.85, 17.98], [-4.97, -0.94, 17.77], [-7.15, -1.65, 17.65], [-8.76, -2.58, 29.18], [-4.22, -5.99, 28.95], [-6.77, -3.39, 28.48], [-8.05, -4.45, 28.18], [-3.95, -4.51, 28.23], [-6.03, -5.26, 27.55], [-3.21, -6.42, 26.81], [-4.18, -4.44, 26.39], [-7.87, -4.53, 26.26], [-8.04, -2.88, 25.58], [-5.01, -5.68, 25.53], [-6.02, -3.69, 25.07], [-3.19, -4.85, 24.28], [-5.38, -5.54, 23.82], [-7.85, -2.96, 23.75], [-8.02, -1.31, 23.04], [-5.03, -4.1, 22.98], [-7.21, -4.79, 22.51], [-3.19, -3.26, 21.73], [-5.37, -3.95, 21.27], [-9.03, -4.06, 21.22], [-2.56, -5.1, 20.51], [-5.01, -2.52, 20.41], [-7.21, -3.22, 19.99], [-4.39, -4.38, 19.17], [-6.52, -5.08, 18.73], [-2.4, -5.19, 18.65], [-2.58, -3.55, 17.98], [-6.19, -3.65, 17.79], [-8.34, -4.38, 17.68], [-9.95, -5.27, 29.18], [-5.41, -8.68, 28.95], [-7.96, -6.08, 28.48], [-9.24, -7.14, 28.18], [-5.14, -7.2, 28.23], [-7.22, -7.95, 27.55], [-4.39, -9.11, 26.81], [-5.37, -7.13, 26.39], [-9.06, -7.22, 26.26], [-9.23, -5.57, 25.58], [-6.2, -8.37, 25.53], [-7.21, -6.38, 25.07], [-4.38, -7.54, 24.28], [-6.57, -8.23, 23.82], [-9.04, -5.65, 23.75], [-9.21, -4.0, 23.04], [-6.22, -6.79, 22.98], [-8.4, -7.48, 22.51], [-4.37, -5.95, 21.74], [-6.56, -6.65, 21.29], [-10.22, -6.76, 21.22], [-3.74, -7.79, 20.54], [-6.2, -5.2, 20.45], [-8.39, -5.9, 20.04], [-5.57, -7.06, 19.24], [-7.69, -7.78, 18.75], [-3.58, -7.86, 18.71], [-3.78, -6.28, 17.98], [-7.35, -6.33, 17.92], [-9.49, -7.0, 17.72]], "relaxed_positions_A": [[-8.56, -8.07, 6.66], [-7.61, -6.73, 8.88], [-8.56, -8.07, 11.23], [-7.62, -6.62, 13.78], [-9.29, -8.3, 15.5], [-9.51, -5.38, 6.66], [-8.56, -4.04, 8.88], [-9.51, -5.38, 11.23], [-8.72, -4.07, 13.43], [-3.75, -7.96, 15.91], [-5.71, -8.07, 6.66], [-4.76, -6.73, 8.88], [-5.71, -8.07, 11.23], [-4.86, -6.67, 13.77], [-6.69, -8.06, 16.57], [-6.66, -5.38, 6.66], [-5.71, -4.04, 8.88], [-6.66, -5.38, 11.23], [-5.53, -4.14, 13.66], [-5.67, -5.52, 16.53], [-7.61, -2.69, 6.66], [-6.66, -1.35, 8.88], [-7.61, -2.69, 11.23], [-6.69, -1.43, 13.34], [-7.26, -3.12, 15.47], [-3.81, -5.38, 6.66], [-2.86, -4.04, 8.88], [-3.8, -5.38, 11.23], [-2.79, -3.98, 13.59], [-3.04, -5.11, 16.1], [-4.76, -2.69, 6.66], [-3.81, -1.35, 8.88], [-4.75, -2.69, 11.23], [-3.73, -1.42, 13.64], [-4.45, -2.79, 16.45], [-5.71, -0.0, 6.66], [-4.76, 1.34, 8.88], [-5.71, 0.0, 11.23], [-4.73, 1.24, 13.32], [-5.81, -0.3, 15.47], [-1.9, -2.69, 6.66], [-0.95, -1.35, 8.88], [-1.9, -2.69, 11.23], [-0.94, -1.23, 13.6], [-1.72, -2.43, 16.04], [-2.86, -0.0, 6.66], [-6.66, -9.42, 8.88], [-2.85, 0.0, 11.23], [-6.7, -9.27, 13.75], [-3.17, -0.03, 16.43], [-0.0, -0.0, 6.66], [-10.46, -6.73, 8.88], [0.0, 0.0, 11.23], [-10.53, -6.71, 13.46], [-5.23, -10.46, 16.09], [-11.13, -7.96, 29.2], [-1.83, -0.61, 28.96], [-9.14, -8.77, 28.5], [-5.67, 0.93, 28.19], [-6.32, -9.89, 28.25], [-3.65, 0.12, 27.57], [-0.82, -1.04, 26.83], [-6.54, -9.82, 26.4], [-5.49, 0.85, 26.27], [-10.41, -8.26, 25.6], [-2.62, -0.3, 25.55], [-8.39, -9.06, 25.08], [-5.56, -10.23, 24.3], [-2.99, -0.16, 23.83], [-10.22, -8.33, 23.77], [-10.39, -6.69, 23.06], [-7.4, -9.47, 22.99], [-4.82, 0.59, 22.53], [-5.54, -8.65, 21.76], [-7.73, -9.35, 21.28], [-6.65, 1.3, 21.23], [-4.9, -10.49, 20.53], [-7.37, -7.91, 20.46], [-9.56, -8.6, 20.01], [-6.72, -9.76, 19.18], [-4.11, 0.29, 18.68], [-4.73, -10.54, 18.69], [-4.9, -8.89, 17.98], [-8.5, -9.01, 17.8], [-5.93, 1.05, 17.65], [-7.56, 0.11, 29.2], [-3.02, -3.3, 28.96], [-5.58, -0.7, 28.5], [-6.85, -1.76, 28.19], [-2.75, -1.82, 28.25], [-4.83, -2.57, 27.57], [-2.01, -3.73, 26.83], [-2.98, -1.75, 26.4], [-6.67, -1.84, 26.27], [-6.84, -0.19, 25.6], [-3.81, -2.99, 25.55], [-4.82, -0.99, 25.08], [-1.99, -2.16, 24.3], [-4.18, -2.85, 23.83], [-6.65, -0.26, 23.77], [-6.82, 1.38, 23.06], [-3.83, -1.4, 22.99], [-6.01, -2.1, 22.53], [-1.98, -0.59, 21.76], [-4.17, -1.27, 21.27], [-7.84, -1.38, 21.23], [-1.34, -2.42, 20.52], [-3.8, 0.16, 20.43], [-6.0, -0.54, 19.98], [-3.17, -1.7, 19.17], [-5.33, -2.4, 18.68], [-1.17, -2.49, 18.67], [-1.35, -0.86, 18.0], [-4.95, -0.96, 17.77], [-7.15, -1.66, 17.64], [-8.75, -2.58, 29.2], [-4.21, -5.99, 28.96], [-6.76, -3.39, 28.5], [-8.04, -4.45, 28.19], [-3.94, -4.51, 28.25], [-6.02, -5.26, 27.57], [-3.2, -6.42, 26.83], [-4.17, -4.44, 26.4], [-7.86, -4.53, 26.27], [-8.03, -2.88, 25.6], [-5.0, -5.68, 25.55], [-6.01, -3.68, 25.08], [-3.18, -4.85, 24.3], [-5.37, -5.54, 23.83], [-7.84, -2.95, 23.77], [-8.01, -1.31, 23.06], [-5.02, -4.09, 22.99], [-7.2, -4.79, 22.53], [-3.17, -3.27, 21.75], [-5.36, -3.95, 21.28], [-9.03, -4.06, 21.24], [-2.53, -5.11, 20.52], [-4.99, -2.53, 20.42], [-7.19, -3.22, 19.98], [-4.37, -4.39, 19.17], [-6.52, -5.08, 18.73], [-2.37, -5.21, 18.66], [-2.55, -3.56, 17.99], [-6.17, -3.66, 17.78], [-8.34, -4.39, 17.61], [-9.94, -5.27, 29.2], [-5.4, -8.68, 28.96], [-7.95, -6.08, 28.5], [-9.23, -7.14, 28.19], [-5.13, -7.2, 28.25], [-7.21, -7.95, 27.57], [-4.38, -9.11, 26.83], [-5.36, -7.13, 26.4], [-9.05, -7.22, 26.27], [-9.22, -5.57, 25.6], [-6.19, -8.37, 25.55], [-7.2, -6.37, 25.08], [-4.37, -7.54, 24.3], [-6.56, -8.23, 23.83], [-9.03, -5.64, 23.77], [-9.2, -4.0, 23.06], [-6.21, -6.78, 22.99], [-8.39, -7.48, 22.53], [-4.36, -5.96, 21.76], [-6.55, -6.65, 21.3], [-10.22, -6.76, 21.24], [-3.71, -7.8, 20.54], [-6.19, -5.2, 20.45], [-8.37, -5.9, 20.03], [-5.55, -7.06, 19.25], [-7.68, -7.78, 18.74], [-3.57, -7.86, 18.71], [-3.77, -6.27, 17.98], [-7.35, -6.34, 17.91], [-9.49, -7.01, 17.69]], "largest_force_eV_per_A": 0.046}, "run_times": ["structure search with the learned potential PET-MAD and D3 (175 atoms): 324 s on 16 vCPUs (AMD EPYC).", "r²SCAN+rVV10 relaxation of a slab in our DFT code, 3 runs (55 to 175 atoms): 31 to 406 s each on 16 vCPUs (AMD EPYC, Intel Xeon).", "r²SCAN+rVV10 single point of a slab in our DFT code (175 atoms): 291 s on 60 vCPUs (Intel Xeon).", "r²SCAN+rVV10 single point of a slab in our DFT code, 2 runs (55 to 120 atoms): 23 to 239 s each on 16 vCPUs (AMD EPYC, Intel Xeon)."]}